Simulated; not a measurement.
{"formula": "MgZnPo2", "space_group": "I-42d", "property": "refractive index and optical absorption", "method": {"name": "r²SCAN with spin–orbit coupling, by independent particles, with the shift that would give HSE06's gap without the coupling, and without excitons, local fields or phonons", "program": "dft", "known_error": "In our tests it missed 15 measured gaps of compounds of Tl, Pb or Bi by 0.4 eV on average, mostly too low, and eight refractive indices were 4% too high."}, "notes": ["Each transition is smeared by 0.1 eV, which limits how well an onset is placed.", "The remaining notes are on the crystal's structure and ground state.", "Nearly all the compounds of Po from which the hull is built are copies of like elements' compounds, so a missing competing phase is likelier than usual.", "The ground state's two gaps alone don't show whether spin–orbit coupling has inverted the bands.", "Without spin–orbit coupling, the gap in r²SCAN+rVV10 of a compound of Pb, Bi or Po can be far wider than the real one, as it is in PbTe and Bi₂Te₃.", "With spin–orbit coupling a gap in r²SCAN+rVV10 is usually too narrow, unless the bands are inverted, so it needn't be nearer the real one than the gap without."], "caution": "Some of these results are doubtful; see the notes after them.", "structure": {"cell": {"a": 6.484, "c": 12.825}, "sites": [["Mg", "4a", 0, 0, 0], ["Zn", "4b", 0, 0, 0.5], ["Po", "8d", 0.2681, 0.25, 0.125]], "relaxed_in": "r²SCAN+rVV10", "starting_structure": "a guess, made by putting other elements into another crystal's structure, with its cell estimated from like compounds, by learned potentials and a fit to DFT's volumes"}, "values": {"refractive_index_at_long_wavelengths": 3.15, "electronic_permittivity": 9.9, "refractive_index_at_589_nm": 3.44, "refractive_index_at_589_nm_by_polarisation": {"across c": 3.44, "along c": 3.45}, "birefringence_at_long_wavelengths": 0.032, "birefringence_at_589_nm": 0.018, "abbe_number": null, "onset_of_direct_absorption_at_1_per_μm_eV": 0.46, "onset_above_band_gap_eV": 0.0, "onset_of_direct_absorption_at_10_per_μm_eV": 2.11, "direct_absorption_at_589_nm_per_μm": 10, "efficiency_of_an_ideal_solar_cell_0.5_μm_thick_by_direct_absorption_percent": 11.7}, "ground_state": {"method": "r²SCAN+rVV10", "program": "dft", "energy_above_hull_meV_per_atom": 15, "magnetic_order": "none"}, "notes_on_the_results": {"notes": ["Every transition is moved up by 0.20 eV, which without the coupling would make the least direct gap 1.19 eV, as in HSE06. The coupling narrows r²SCAN's least direct gap by 0.73 eV, to 0.26 eV, which the shift makes 0.46 eV. It narrows r²SCAN's band gap by 0.73 eV, and the same change turns the 1.19 eV in HSE06 into 0.46 eV.", "The absorption at 589 nm is rough: near that height above the edge, a sum on this k-mesh without the coupling is up to 20% off the converged absorption. The absorption that is given below without the coupling is the converged one.", "Up to 7 eV, the mean ε₂, smoothed by 0.1 eV, has peaks of 7.3 at 2.5 eV and 13 at 4.5 eV.", "Light of 589 nm lies above the direct gap, so the index there is the real part of a complex one, which we haven't tested and which can change fast with the wavelength. The mean index doesn't rise from 656 nm to 486, where it is 3.19 and 3.18, so it has no Abbe number.", "Sunlight (AM1.5G) offers 66.8 mA/cm² above the band gap of 0.46 eV, of which a film 500 nm thick on a mirror, with no reflection at its front, absorbs 61.7. With only the radiative loss of a perfect absorber with that gap, a film's efficiency would be 11.7%.", "Without the coupling, by the same functional and shift, absorption would reach 1 per μm at 1.33 eV, which is 0.14 eV above its band gap of 1.19 eV; at 589 nm the absorption would be 5.9 per μm and the index 3.15; a film's efficiency would be 30.2%.", "HSE06's own gap with the coupling is 0.35 eV, where this spectrum takes 0.46."]}, "run_times": {"this_property": ["r²SCAN single point, 2 runs (8 atoms): 14 s (32 k-points) and 52 s (147 k-points) on 4 vCPUs (Intel Xeon).", "r²SCAN single point with band energies, 2 runs (8 atoms, 5×5×5 k-mesh): 41 s (bands at 3 k-points) and 1.9 min (bands at 61 k-points) on 4 vCPUs (Intel Xeon).", "HSE06 single point (8 atoms, 75 k-points): 39 s on 16 vCPUs (Intel Xeon).", "r²SCAN+SOC single point with band energies (8 atoms, 75 k-points, with a search for the band edges over many further k-points): 2.0 min on 16 vCPUs (Intel Xeon).", "r²SCAN+SOC ground state and band symmetries (8 atoms, 4×4×4 k-mesh): 59 s on 16 vCPUs (Intel Xeon).", "r²SCAN+SOC single point with independent-particle optics (8 atoms, 147 k-points, 3,969-point k-mesh for the optics, 94 empty bands): 70 min on 16 vCPUs (Intel Xeon).", "r²SCAN single point with independent-particle optics (8 atoms, 147 k-points, 3,969-point k-mesh for the optics, 47 empty bands): 5.3 min on 16 vCPUs (Intel Xeon).", "r²SCAN single point with independent-particle optics (8 atoms, 147 k-points, 47 empty bands, k·p interpolation between the k-points): 12 min on 4 vCPUs (Intel Xeon).", "Together these used 22 vCPU-hours."]}}